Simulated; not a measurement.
{"material": "amorphous SiO₂", "defect": "Ni in place of Si", "method": "These results are calculated by density functional theory, in the hybrid HSE06 unless a key names another functional. The film is modelled by 6 periodic cells, with no surface, which were chosen from 12 for a low energy, a wide gap and few dangling bonds. First the learned potential PET-MAD-S 1.6 quenched them from the melt at about 80 K/ps, with springs to keep hot anions from pairing. r²SCAN then aged each by keeping whichever of over 100 local disturbances lowered it, and r²SCAN+rVV10 relaxed it to zero stress. Plain r²SCAN then relaxed its atoms once more. Each site is a random Si atom of a cell. The film only relaxes about the defect, and isn't melted or annealed with it, so an impurity that was there during growth may be bonded otherwise. Our plane-wave PAW DFT code relaxed each charge at fixed volume and spin, first in r²SCAN (500 eV) from distorted starts and from the neighbouring charges' structures, and then in HSE06 (450 eV) from the best of those, at the k-point (¼, ¼, ¼), with Γ too for the band edges. Spin–orbit coupling and zero-point motion are left out. Charged cells have Kumagai and Oba's correction, and vertical levels that of Gake et al., both in our own code, with the film's dielectric constants from perturbation theory in r²SCAN, at Γ in one to three of its cells. A carrier that is trapped away from the defect gets a point charge of its own, even in a neutral cell. Where such a neutral has one pair and no spin, the defect's point charge is shifted by the dipole of the ions' moves. With a distant carrier the correction is rough, and can be off by more than the error stated below.", "known_error": "In our tests, mostly on vacancies, H and main-group guests in oxides and nitrides, a site's thermodynamic level in HSE06 moved by 0.05 eV in VASP at the same structures (root mean square), by 0.2 in a cell four times as large, and by 0.2 with 60% more starts, which moved a mean of six sites by 0.1. Most hardly moved, and a few by 1 eV or more. Those starts moved HSE06's vertical levels by 0.4 eV, and formation energies in both HSE06 and r²SCAN by 0.2, apart from two sites in Si₃N₄. Where we compared them, HSE06's gaps of such cells lay from about 1.5 eV under measured ones (SiO₂ and AlN) to about 1 over (Nb₂O₅), so whether a level near an edge is in a real film's gap isn't settled.", "check_against_measurements": "In HSE06, eleven vertical levels in amorphous oxides were 0.9 eV from measured absorption, photoemission and detrapping energies (root mean square), which misses our bar of 0.6, though an absorption also has the attraction that these leave out. The error in a change was 1.2 eV, against 2.1 for predicting none. HSE06's thermodynamic levels in two silicate glasses failed against redox potentials in melts: under 80% of pairs were in order, and changes were worse than predicting none. A melt compensates each charge and these cells don't, and the errors follow the defect's charge, by about 1 eV for each unit.", "warnings": ["Some of these results are doubtful; see the notes after them."], "definitions": "A level is the Fermi level at which two relaxed charges are equal in energy, whatever barrier lies between them. A vertical level keeps the atoms of its first charge, and has no attraction between electron and hole. Each method's edges are its own highest filled and lowest empty levels of the same cell with nothing added. They can be tail states, and they and the film's own traps can lie on the miscoordinated atoms that a fast quench leaves. U is the level at which a charge gains an electron less that at which it loses one. It is given only at sites where every carrier is on or beside the defect, and the spin on the Ni changes in both steps with no bond between anions made or broken, so its mean needn't be the difference of the mean levels. A carrier counts as spread if under about half of it lies in a sphere of 15 atoms' volume. So small a cell can't hold a shallow, hydrogen-like state. A state with no unpaired electron is spin-restricted. Each method has its own state of each charge, which is the lowest that it found before any correction, except that one with a spread carrier has to be 0.7 eV lower to count, and one with a carrier trapped elsewhere 0.5 eV. Charges that weren't tried can be lower, as the film itself can trap further carriers. A bond is any contact within 0.45 Å of the covalent radii's sum that no third atom bridges at over 80°. But two cations, or two anions, that have two N or O neighbours in common count as bonded only if they share a filled orbital near the gap. Formation energies have the Fermi level at the method's own valence edge, and exchange atoms with fcc Ni and Si. They leave out what the glass itself gained, where undoing the defect shows a gain. If the Ni held all the change, its formal valence would be the charge plus 4.", "charges_tried": ["+1", "0", "−1", "−2"], "charges_left_out_as_too_large_for_the_cell": ["−3"], "sites": 6, "levels": [{"charges": "+1/0", "above_valence_edge_in_hse06_ev": {"mean": 0.91, "standard_deviation": 0.41, "sites": 6}, "below_conduction_edge_in_hse06_ev": {"mean": 6.58, "standard_deviation": 0.41, "sites": 6}, "above_valence_edge_by_site_in_hse06_ev": [0.62, 0.99, 1.48, 1.29, 0.55, 0.54], "above_valence_edge_in_r2scan_ev": {"mean": -0.02, "standard_deviation": 0.04, "sites": 6}, "notes_on_hse06": ["At 2 of the 6 sites the spin changes on the atoms beside the Ni, and hardly on the Ni itself."]}, {"charges": "0/−1", "above_valence_edge_in_hse06_ev": {"mean": 2.1, "standard_deviation": 0.14, "sites": 6}, "below_conduction_edge_in_hse06_ev": {"mean": 5.4, "standard_deviation": 0.13, "sites": 6}, "above_valence_edge_by_site_in_hse06_ev": [2.17, 2.2, 2.13, 2.23, 1.95, 1.89], "above_valence_edge_in_r2scan_ev": {"mean": 1.86, "standard_deviation": 0.16, "sites": 6}, "notes_on_hse06": ["At 2 of the 6 sites the spin changes on the atoms beside the Ni, and hardly on the Ni itself."]}, {"charges": "−1/−2", "above_valence_edge_in_hse06_ev": {"mean": 5.33, "standard_deviation": 0.08, "sites": 6}, "below_conduction_edge_in_hse06_ev": {"mean": 2.16, "standard_deviation": 0.11, "sites": 6}, "above_valence_edge_by_site_in_hse06_ev": [5.22, 5.28, 5.45, 5.38, 5.28, 5.37], "above_valence_edge_in_r2scan_ev": {"mean": 4.77, "standard_deviation": 0.11, "sites": 6}}], "vertical_levels": [{"from_charge": "+1", "to_charge": "0", "above_valence_edge_in_hse06_ev": {"mean": 2.14, "standard_deviation": 0.56, "sites": 6}, "below_conduction_edge_in_hse06_ev": {"mean": 5.35, "standard_deviation": 0.56, "sites": 6}, "above_valence_edge_by_site_in_hse06_ev": [1.91, 2.63, 2.77, 2.51, 1.54, 1.52]}, {"from_charge": "0", "to_charge": "+1", "above_valence_edge_in_hse06_ev": {"mean": -0.27, "standard_deviation": 0.24, "sites": 6}, "below_conduction_edge_in_hse06_ev": {"mean": 7.77, "standard_deviation": 0.26, "sites": 6}, "above_valence_edge_by_site_in_hse06_ev": [-0.35, -0.48, -0.41, 0.2, -0.24, -0.36], "notes_on_hse06": ["At 5 of the 6 sites it lies within the valence band."]}, {"from_charge": "0", "to_charge": "−1", "above_valence_edge_in_hse06_ev": {"mean": 3.84, "standard_deviation": 1.52, "sites": 6}, "below_conduction_edge_in_hse06_ev": {"mean": 3.65, "standard_deviation": 1.53, "sites": 6}, "above_valence_edge_by_site_in_hse06_ev": [3.51, 3.55, 3.4, 6.88, 2.97, 2.74]}, {"from_charge": "−1", "to_charge": "0", "above_valence_edge_in_hse06_ev": {"mean": 1.14, "standard_deviation": 0.06, "sites": 6}, "below_conduction_edge_in_hse06_ev": {"mean": 6.35, "standard_deviation": 0.07, "sites": 6}, "above_valence_edge_by_site_in_hse06_ev": [1.11, 1.12, 1.23, 1.19, 1.08, 1.1]}, {"from_charge": "−1", "to_charge": "−2", "above_valence_edge_in_hse06_ev": {"mean": 6.59, "standard_deviation": 0.1, "sites": 6}, "below_conduction_edge_in_hse06_ev": {"mean": 0.9, "standard_deviation": 0.12, "sites": 6}, "above_valence_edge_by_site_in_hse06_ev": [6.5, 6.52, 6.78, 6.62, 6.52, 6.59]}, {"from_charge": "−2", "to_charge": "−1", "above_valence_edge_in_hse06_ev": {"mean": 4.1, "standard_deviation": 0.06, "sites": 6}, "below_conduction_edge_in_hse06_ev": {"mean": 3.39, "standard_deviation": 0.1, "sites": 6}, "above_valence_edge_by_site_in_hse06_ev": [4.01, 4.05, 4.16, 4.14, 4.1, 4.17]}], "u_by_charge_in_hse06_ev": {"0": {"mean": 1.55, "sites": 1}, "−1": {"mean": 3.15, "standard_deviation": 0.14, "sites": 3}}, "states_in_hse06": [{"charge": "+1", "sites_by_where_its_carriers_lie": {"on or beside the defect": 6}, "sites_where_it_is_the_lowest_of_the_charges_tried_somewhere_in_the_gap": 6, "sites_by_unpaired_electrons": {"5": 3, "3": 3}, "sites_by_element_with_most_spin": {"Ni": 6}, "sites_with_a_new_bond_between_anions": {"O–O": 3}, "spin_on_the_added_Ni_where_the_state_has_unpaired_electrons": {"mean": 2.05, "standard_deviation": 0.06, "sites": 6}, "bonds_of_the_added_Ni": {"O": {"mean_number": 3.8, "mean_length_angstrom": 1.83}}, "formation_energy_in_r2scan_ev": {"mean": 8.95, "standard_deviation": 0.18, "sites": 6}}, {"charge": "0", "sites_by_where_its_carriers_lie": {"on or beside the defect": 6}, "sites_where_it_is_the_lowest_of_the_charges_tried_somewhere_in_the_gap": 6, "sites_by_unpaired_electrons": {"2": 4, "4": 2}, "sites_by_element_with_most_spin": {"Ni": 6}, "sites_with_a_new_bond_between_anions": {"O–O": 1}, "spin_on_the_added_Ni_where_the_state_has_unpaired_electrons": {"mean": 1.72, "standard_deviation": 0.41, "sites": 6}, "bonds_of_the_added_Ni": {"O": {"mean_number": 3.8, "mean_length_angstrom": 1.77}}, "formation_energy_in_r2scan_ev": {"mean": 8.93, "standard_deviation": 0.17, "sites": 6}}, {"charge": "−1", "sites_by_where_its_carriers_lie": {"on or beside the defect": 6}, "sites_where_it_is_the_lowest_of_the_charges_tried_somewhere_in_the_gap": 6, "sites_by_unpaired_electrons": {"3": 6}, "sites_by_element_with_most_spin": {"Ni": 6}, "spin_on_the_added_Ni_where_the_state_has_unpaired_electrons": {"mean": 2.19, "standard_deviation": 0.02, "sites": 6}, "bonds_of_the_added_Ni": {"O": {"mean_number": 4.0, "mean_length_angstrom": 1.81}}, "formation_energy_in_r2scan_ev": {"mean": 10.79, "standard_deviation": 0.17, "sites": 6}}, {"charge": "−2", "sites_by_where_its_carriers_lie": {"on or beside the defect": 6}, "sites_where_it_is_the_lowest_of_the_charges_tried_somewhere_in_the_gap": 6, "sites_by_unpaired_electrons": {"2": 6}, "sites_by_element_with_most_spin": {"Ni": 6}, "spin_on_the_added_Ni_where_the_state_has_unpaired_electrons": {"mean": 1.78, "standard_deviation": 0.02, "sites": 6}, "bonds_of_the_added_Ni": {"O": {"mean_number": 4.0, "mean_length_angstrom": 1.92}}, "formation_energy_in_r2scan_ev": {"mean": 15.56, "standard_deviation": 0.21, "sites": 6}}], "film": {"cells": 6, "atoms_in_a_cell": {"O": 72, "Si": 36}, "atoms_of_all_its_cells_by_number_of_bonds_in_r2scan": {"O": {"2": 432}, "Si": {"4": 216}}, "density_in_r2scan_rvv10_g_per_cm3": 2.26, "static_dielectric_constant_in_r2scan": 3.8, "electronic_dielectric_constant_in_r2scan": 2.14, "gap_in_hse06_ev": 7.49, "gap_in_r2scan_ev": 6.37, "cells_found_to_trap_one_hole_stably_with_nothing_added_in_hse06": "2 of 6", "cells_found_to_trap_one_electron_stably_with_nothing_added_in_hse06": "1 of 6"}, "notes_on_the_results": {"warnings": ["HSE06 often shares a hole between two O in silica, as at five of our six sites of Al there, where spin resonance finds it on one."]}, "run_times": ["a batch of r²SCAN relaxations in our DFT code, 98 runs (108 atoms): 15 to 1,598 s each on 16 vCPUs (AMD EPYC, Intel Xeon).", "a batch of r²SCAN single points in our DFT code, 6 runs (108 atoms): 9 to 12 s each on 16 vCPUs (AMD EPYC).", "a batch of HSE06 relaxations in our DFT code, 39 runs (108 atoms): 53 to 7,443 s each on 16 vCPUs (AMD EPYC, Intel Xeon).", "a batch of HSE06 single points in our DFT code, 12 runs (108 atoms): 28 to 5,347 s each on 16 vCPUs (AMD EPYC).", "a further r²SCAN relaxation in our DFT code, 13 runs (108 atoms): 253 to 592 s each on 4 vCPUs (Intel Xeon).", "a further HSE06 relaxation in our DFT code, 5 runs (108 atoms): 205 to 1,061 s each on 16 vCPUs (Intel Xeon).", "a further HSE06 relaxation in our DFT code, 12 runs (108 atoms): 187 to 2,846 s each on 8 vCPUs (Intel Xeon).", "a further HSE06 single point in our DFT code, 2 runs (108 atoms): 312 to 413 s each on 16 vCPUs (Intel Xeon).", "a further r²SCAN relaxation in our DFT code, 4 runs (108 atoms): 129 to 323 s each on 8 vCPUs (Intel Xeon).", "a further HSE06 single point in our DFT code, 3 runs (108 atoms): 328 to 513 s each on 8 vCPUs (Intel Xeon)."]}